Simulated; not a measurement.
{"formula": "AlV4Se8", "space_group": "F-43m", "property": "magnetic ground state among collinear orders", "method": {"name": "r²SCAN", "program": "dft", "known_error": "On metals of V to Ni other than oxides and halides in our tests, it told rightly whether a magnet has a net moment or is an antiferromagnet in 82 of 96, made strong magnets' net moments 14% too large on average, and gave moments to 13 of 22 that have no magnetic order. Its competing phases and elements may have used any of our builds. Put on one zero, their energies agreed within 0.13 meV per atom in nine of ten, but about one magnetic run in fifty ended in another state."}, "notes": ["The moments are spins alone, and a site's is that within a sphere whose radius is about 0.4 of its atom's shortest bond.", "A label such as Se1 counts that element's sites, in the structure's order.", "In our tests r²SCAN made most magnetic metals' net moments too large, a few by over half. A weak moment can be several times too large, and even a large one may not be real."], "caution": "Some of these results are doubtful; see the notes after them.", "values": {"magnetic_order": "ferromagnetic", "kind_of_order_is_decided_in_this_method": true, "net_moment_μB_per_formula_unit": 5.0, "magnetisation_T": 0.22, "site_moments_μB": {"V": 1.28, "Se1": -0.06, "Se2": -0.13}, "spin_polarisation_at_fermi_level_percent": -80, "whole_band_gap_of_the_insulating_spin_eV": 1.06, "list_of_orders": [{"order": "parallel spins", "energy_meV_per_magnetic_atom": 0}, {"order": "spins opposed in none of the V–V pairs at 3.00 Å, 2/3 at 4.22 Å and 2/3 at 6.28 Å", "energy_meV_per_magnetic_atom": 10.5}, {"order": "spins opposed in 2/3 of the V–V pairs at 3.00 Å, none at 4.22 Å and 2/3 at 6.28 Å", "energy_meV_per_magnetic_atom": 99}, {"order": "spins opposed in 2/3 of the V–V pairs at 3.00 Å, 2/3 at 4.22 Å and 2/3 at 6.28 Å", "energy_meV_per_magnetic_atom": 113}]}, "structure": {"cell": {"a": 10.204}, "sites": [["Al", "4a", 0, 0, 0], ["V", "16e", 0.3961, 0.3961, 0.3961], ["Se", "16e", 0.1356, 0.1356, 0.1356], ["Se", "16e", 0.6307, 0.6307, 0.6307]], "relaxed_in": "r²SCAN", "starting_structure": "a calculated one, made by putting other elements into a structure from the Materials Project or the Crystallography Open Database and relaxing it with the learned potential PET-OMat"}, "ground_state": {"method": "r²SCAN", "program": "dft", "energy_above_hull_meV_per_atom": 12}, "notes_on_the_results": {"notes": ["By their coarse meshes of k-points, the list's energies can be several meV off.", "The polarisation is averaged over about 0.1 eV, and is negative since it favours the minority spin.", "This is the lowest state found from six collinear starts. The list's distances and energies, per V, are from rougher runs with fewer k-points, on the structure relaxed from parallel spins. With the full k-points, and relaxed only where that promised a gain, the best other state lies 10.4 meV per V higher. The list leaves out further states, from +114 up.", "The V ions lie on a symmetry axis and, by a rough count from the net moment, may have their d level partly filled, and no run started from a Jahn–Teller distortion that alternates from ion to ion. So r²SCAN could have missed a gap that needs such a distortion, or an order of the orbitals or charges.", "It is a half-metal, with its gap in the majority spin. The polarisation's average reaches an edge of that gap, so the polarisation isn't a half-metal's 100% in the other spin, and the crystal may only be near one.", "The ground state's bands, in r²SCAN, touch or overlap only slightly, and that functional can close a real gap."]}}